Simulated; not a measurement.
{"formula": "LiIn(IO3)4", "space_group": "P-1", "property": "electric field gradients and quadrupole couplings", "method": {"name": "r²SCAN+rVV10", "program": "dft", "known_error": "In our tests on 74 crystals, 83 quadrupole couplings of various elements lay typically 10% from the measured ones, and within 25% four times in five, though small ones can be far off."}, "notes": ["The gradients are for atoms at rest. Vzz is the tensor's principal value of largest size. A coupling is the size of eQVzz/h, for the isotope's tabulated quadrupole moment Q (Stone, IAEA, INDC(NDS)-0833, 2021). A site's number counts its element's sites in the structure's order.", "Spin–orbit coupling is left out, which can move the gradients at and beside In and I. In our tests it moved some heavy elements' by next to nothing, and Bi's in Bi₂Se₃ by over half.", "The remaining notes are on the crystal's structure and ground state.", "The gap in r²SCAN+rVV10 is typically 20 to 30% too narrow, by our tests."], "caution": "Some of these results are doubtful; see the notes after them.", "structure": {"cell": {"a": 4.829, "b": 6.463, "c": 8.531, "alpha": 85.91, "beta": 89.75, "gamma": 88.94}, "sites": [["Li", "1a", 0, 0, 0], ["In", "1c", 0, 0.5, 0], ["I", "2i", 0.013, 0.7988, 0.6577], ["I", "2i", 0.4913, 0.7227, 0.2625], ["O", "2i", 0.1436, 0.7661, 0.8626], ["O", "2i", 0.2097, 0.0327, 0.6043], ["O", "2i", 0.2441, 0.6144, 0.5727], ["O", "2i", 0.2536, 0.2665, 0.8962], ["O", "2i", 0.2827, 0.5123, 0.1913], ["O", "2i", 0.2788, 0.9384, 0.1878]], "relaxed_in": "r²SCAN+rVV10", "starting_structure": "a calculated one from the Materials Project"}, "values": {"sites": {"Li": {"Vzz_1e21_V_per_m2": 0.076, "asymmetry": 0.26, "isotope": "7Li", "quadrupole_coupling_size_MHz": 0.073, "highest_NQR_line_MHz": 0.037}, "In": {"Vzz_1e21_V_per_m2": -5.26, "asymmetry": 0.87, "isotope": "115In", "quadrupole_coupling_size_MHz": 98.2, "highest_NQR_line_MHz": 15.3}, "I1": {"Vzz_1e21_V_per_m2": -55.6, "asymmetry": 0.18, "Vzz_axis": "at 56° to its shortest bond (to O)", "isotope": "127I", "quadrupole_coupling_size_MHz": 925, "highest_NQR_line_MHz": 276}, "I2": {"Vzz_1e21_V_per_m2": -56.3, "asymmetry": 0.29, "Vzz_axis": "at 53° to its shortest bond (to O)", "isotope": "127I", "quadrupole_coupling_size_MHz": 936, "highest_NQR_line_MHz": 276}, "O1": {"Vzz_1e21_V_per_m2": 13.8, "asymmetry": 0.45, "isotope": "17O", "quadrupole_coupling_size_MHz": 8.51, "highest_NQR_line_MHz": 2.46}, "O2": {"Vzz_1e21_V_per_m2": 14.6, "asymmetry": 0.24, "isotope": "17O", "quadrupole_coupling_size_MHz": 9.05, "highest_NQR_line_MHz": 2.69}, "O3": {"Vzz_1e21_V_per_m2": 13.7, "asymmetry": 0.37, "isotope": "17O", "quadrupole_coupling_size_MHz": 8.46, "highest_NQR_line_MHz": 2.47}, "O4": {"Vzz_1e21_V_per_m2": 14.7, "asymmetry": 0.37, "isotope": "17O", "quadrupole_coupling_size_MHz": 9.08, "highest_NQR_line_MHz": 2.66}, "O5": {"Vzz_1e21_V_per_m2": 13.2, "asymmetry": 0.27, "isotope": "17O", "quadrupole_coupling_size_MHz": 8.17, "highest_NQR_line_MHz": 2.42}, "O6": {"Vzz_1e21_V_per_m2": 14.4, "asymmetry": 0.16, "isotope": "17O", "quadrupole_coupling_size_MHz": 8.93, "highest_NQR_line_MHz": 2.66}}}, "ground_state": {"method": "r²SCAN+rVV10", "program": "dft", "energy_above_hull_meV_per_atom": 0, "magnetic_order": "none"}, "notes_on_the_results": {"notes": ["By Löwdin's projections, I1's p orbital along the axis of Vzz holds 1.14 electrons, and the two across it 0.84 each on average; I2's p orbital along the axis of Vzz holds 1.14 electrons, and the two across it 0.83 each on average. These counts move charge from anions to cations, so they compare only between sites with like neighbours, and to about 0.03 electron. In our tests such counts followed large changes of a gradient, but not always those of about 10%.", "Where the asymmetry is near 1, Vzz's sign and axis say little."]}, "run_times": {"this_property": ["r²SCAN+rVV10 single point with electric field gradients (18 atoms, 144 k-points): 12 s on 16 vCPUs (AMD EPYC).", "r²SCAN+rVV10 single point (18 atoms, 144 k-points): 16 s on 16 vCPUs (AMD EPYC).", "Together these used 7.5 vCPU-minutes."]}}